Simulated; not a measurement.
{"formula": "Zr3GaN", "space_group": "Cmcm", "property": "phonon-limited electrical resistivity", "method": {"name": "Harmonic phonons and their coupling to the electrons by linear response in r²SCAN, without spin–orbit coupling, and then the Boltzmann equation, whose result our own script scales to the converged plasma energy", "program": "dft", "known_error": "In our tests it gave 0.35 to 1.6 times the measured resistivities of 37 compounds, and typically 0.85 times."}, "notes": ["The mesh of phonons stands for a supercell 11 Å wide. The electrons' smearing of 0.4 eV, with which the phonons were calculated, can hide a weak charge-density wave. For the sums over the Fermi surface, the phonons and their coupling were interpolated onto a much denser mesh.", "The resistivity that is given without an axis is the inverse of the conductivity's mean over directions, the mean free path is a mean too, and the plasma energy a root mean square.", "The mean free path isn't scaled to the converged plasma energy, and its convergence with the mesh for the Fermi surface wasn't checked. With an eighth of the points on the mesh for the Fermi surface, the resistivity comes out within 1%, and the wire's differs by under 1%. The full mesh's density of states is within 3% of the converged one. The phonons' own mesh wasn't refined. At q = (0, 0, 0.5), q = (0, 1, 0), q = (0.5, 0.5, 0) and q = (0.5, 0.5, 0.5) in the reciprocal axes of the cell that is given, where a distortion would double the primitive cell, the phonons are merely interpolated, so an instability there could be missed.", "In our tests on 20 superconductors, λ in r²SCAN was typically 1.5 times the value inferred from experiment."], "structure": {"cell": {"a": 3.399, "b": 11.408, "c": 8.849}, "sites": [["Zr", "4c", 0, 0.0509, 0.25], ["Zr", "8f", 0, 0.3729, 0.0471], ["Ga", "4c", 0, 0.7472, 0.25], ["N", "4a", 0, 0, 0]], "relaxed_in": "r²SCAN", "starting_structure": "a calculated one, made by putting other elements into a structure from the Materials Project or the Crystallography Open Database and relaxing it with the learned potential PET-OMat"}, "values": {"resistivity_300K_microohm_cm": 33, "resistivity_by_axis_300K_microohm_cm": {"a": 17, "b": 91, "c": 46}, "resistivity_rise_300K_percent_per_K": 0.38, "resistivity_77K_microohm_cm": 4.4, "resistivity_of_8nm_wire_along_best_of_three_axes_300K_microohm_cm": 24, "current_weighted_mean_free_path_300K_nm": 4.7, "drude_lifetime_300K_fs": 9.9, "electronic_thermal_conductivity_by_wiedemann_franz_300K_W_per_m_K": 22, "plasma_energy_eV": 3.8, "plasma_energy_by_axis_eV": {"a": 5.4, "b": 2.2, "c": 3.2}, "root_mean_square_fermi_speed_1e6_m_per_s": 0.43, "states_of_both_spins_at_fermi_level_per_eV_per_atom": 0.52, "electron_phonon_coupling_lambda": 0.4, "transport_electron_phonon_coupling": 0.45, "phonon_energy_below_which_half_of_the_transport_coupling_lies_meV": 20, "phonon_energy_below_which_half_of_the_resistivity_at_77K_lies_meV": 18}, "ground_state": {"method": "r²SCAN", "program": "dft", "energy_above_hull_meV_per_atom": 0, "magnetic_order": "none"}, "notes_on_the_results": {"notes": ["In μΩ cm, the resistivity is 1207 times the transport coupling, λ_tr, over the square of the plasma energy in eV, times 0.93 for how fully 300 K excites the phonons, and times 0.99 for the rest: the current favours the states that scatter least, and the bands change within kT of the Fermi level. The rise with temperature and the value at 77 K are by Ziman's formula, which at 77 K lay 10 to 80% above the full Boltzmann equation in our tests.", "The wire is a square one along a, the best of three directions at right angles, whose walls scatter every electron diffusely. Wires in other directions may differ: in our two tests on cubic metals, they gave up to 7% more in NiAl, and about twice as much in ReO₃."]}, "run_times": {"this_property": ["r²SCAN single point, 2 runs (10 atoms): 10 s (81 k-points) and 16 s (576 k-points) on 4 vCPUs.", "r²SCAN relaxation (10 atoms, 288 k-points, 4 steps): 33 s on 4 vCPUs (Intel Xeon Platinum 8488C).", "r²SCAN DFPT electron–phonon coupling with its ground state, Boltzmann resistivity and Eliashberg equations (10 atoms, 270 k-points, 10-point q-mesh, 5,120-point fine k- and q-mesh): 55 min on 60 vCPUs (Intel Xeon).", "Together these used 55 vCPU-hours."]}}